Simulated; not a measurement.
{"formula": "Zn2GeSiN4", "space_group": "P2_1", "property": "point defect", "of": {"defect": "Si on Ge's site"}, "method": {"name": "DD-RSH-CAM supercell at one k-point, with the atoms held where r²SCAN left them after a search in PBEsol, and corrected for its size", "program": "VASP 6.6.1, with our DFT code for the band gap and the permittivities, and pydefect 0.10.1 for the correction"}, "notes": ["Charges from +2 to −2 were calculated, in a supercell of 64 atoms whose images lie 9.7 Å apart. There, at one mean-value k-point, away from Γ, VASP relaxed 15 defect structures with PBEsol, and then, with r²SCAN, the best at each charge that the defect held. A relaxation stops, often at its first step in the second functional, once it is predicted to gain under 4 meV more in the first or 8 meV in the second, and that gain is counted. One that runs out of steps may have up to 50 meV left. The size correction (after Kumagai and Oba) uses a static permittivity of 9.3 to 10.1 by axis.", "An electron that might trap itself beside it wasn't sought. Only the nearest neighbours are listed, so longer bonds may be left out.", "The remaining notes are on the crystal's structure and ground state.", "The gap in r²SCAN is typically 20 to 30% too narrow, by our tests."], "values": {"host_band_gap_eV": 4.8, "stable_charges": [0], "transition_levels": []}, "structure": {"cell": {"a": 5.343, "b": 5.098, "c": 6.342, "beta": 90.25}, "sites": [["Zn", "2a", 0.0787, 0, 0.3721], ["Zn", "2a", 0.4106, 0.5009, 0.8788], ["Ge", "2a", 0.4245, 0.503, 0.3704], ["Si", "2a", 0.0742, -0.0011, 0.8786], ["N", "2a", 0.0573, 0.3423, 0.9035], ["N", "2a", 0.091, 0.4007, 0.3482], ["N", "2a", 0.3864, 0.8991, 0.8603], ["N", "2a", 0.4361, 0.8653, 0.3879]], "relaxed_in": "r²SCAN", "starting_structure": "a calculated one from the Materials Project"}, "ground_state": {"method": "r²SCAN", "program": "our DFT code", "energy_above_hull_meV_per_atom": 6, "magnetic_order": "none"}, "notes_on_the_results": {"notes": ["VASP then ran DD-RSH-CAM on one of the defect's structures and on the perfect cell, with the atoms held. Those are the states that were stable in r²SCAN or might become so, and the hybrid hasn't tested any other charge. The valence-band top is the perfect cell's highest level, moved by r²SCAN's step from its k-point to the true top, and the gap of 4.8 eV is DD-RSH-CAM's by our DFT code. DD-RSH-CAM's share of exact exchange falls from 100% at short range to 20% at long range, which is the inverse of the crystal's electronic permittivity, and is half way between at 0.3 Å.", "The defect is neutral at every Fermi level, with no level found in the gap. No positive state was found to be stable in the gap. No negative state was found to be stable in the gap.", "Counting from the valence-band top, the study from r²SCAN's energies, in HSE06's gap of 4.2 eV, has no level in the gap.", "At a charge of 0, it has 4 N at 1.75 Å, where Ge had 4 N at 1.85 Å."], "on_the_method": {"known_error": "This sort of defect wasn't checked systematically, but donors' levels deeper than 0.1 eV were 0.4 eV from measured ones on average, and anion vacancies' 0.2 eV."}}, "run_times": {"this_property": ["Our DFT code, r²SCAN DFPT permittivity and Born charges with their ground state (16 atoms, 54 k-points, further k-points of its own for the field's response): 38 s on 4 vCPUs (Intel Xeon 6975P-C).", "Our DFT code, RPA@r²SCAN dielectric matrix at one q-point with its ground state (16 atoms, 4 k-points, 720 empty bands, 150 eV screening cutoff): 21 s on 16 vCPUs (AMD EPYC).", "Our DFT code, DD-RSH-CAM single point (16 atoms, 36 k-points): 51 s on 16 vCPUs (AMD EPYC).", "Our DFT code, DD-RSH-CAM's screened stand-in single point with band energies (16 atoms, 36 k-points, bands at 3 k-points): 53 s on 16 vCPUs (AMD EPYC).", "Our DFT code, r²SCAN single point (16 atoms, 54 k-points): 17 s on 4 vCPUs (Intel Xeon Platinum 8259CL).", "Our DFT code, HSE06 single point with band energies (16 atoms, 36 k-points, bands at 3 k-points): 67 s on 16 vCPUs (Intel Xeon).", "Our DFT code, r²SCAN single point with band energies (16 atoms, 108 k-points, bands at 4 k-points): 25 s on 4 vCPUs (Intel Xeon 6975P-C).", "Our DFT code, r²SCAN DFPT Γ-point phonons, permittivity and Born charges with their ground state (16 atoms, 54 k-points, further k-points of its own for the field's response): 1.7 min on 4 vCPUs (Intel Xeon 6975P-C).", "pydefect, finite-size charge corrections, 14 runs: 1 to 5 s each on 4 vCPUs, summing to 36 s.", "Its runs, timed or not, include those on the perfect crystal, and the semilocal search for the defect's structures."]}}